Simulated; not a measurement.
{"formula": "AlVO4", "space_group": "C2/m", "property": "point defect", "of": {"defect": "Al on V's site"}, "method": {"name": "r²SCAN supercell at one k-point, searched from several starting structures in PBEsol, relaxed in VASP, given its energies by single points in our DFT code, corrected for its size, and set against HSE06's band edges", "program": "VASP 6.6.1 for the supercells' structures, with our DFT code for their energies, our DFT code for the band edges and the permittivity, our DFT code for the search for higher spins, and pydefect 0.10.1 for the correction", "known_error": "This sort of defect wasn't checked systematically, but donors' levels deeper than 0.1 eV were 0.4 eV from measured ones on average, and anion vacancies' 0.6 eV; formation energies were 0.5 eV off for Schottky and Frenkel pairs, nearly all in halides, and a like calculation of neutral oxygen vacancies was 0.8 eV off. All those tests but the oxygen vacancies' had VASP's energies for the supercells, and not our DFT code's. For those energies the cells weren't relaxed again in our DFT code, which would usually change the energies only slightly."}, "notes": ["Charges from +2 to −2 were calculated, in a supercell of 96 atoms whose images lie 9.6 Å apart. There, at one mean-value k-point, away from Γ, VASP relaxed 19 defect structures with PBEsol, and then, with r²SCAN, the best at each charge that the defect held. A relaxation stops, often at its first step in the second functional, once it is predicted to gain under 4 meV more in the first or 8 meV in the second, and that gain is counted. One that runs out of steps may have up to 50 meV left. The size correction (after Kumagai and Oba) uses a static permittivity of 11 to 32 by axis.", "The remaining notes are on the crystal's structure and ground state.", "In our tests on thirteen oxides of pentavalent V, the gap in r²SCAN was from 13% narrower than the measured one to 30% wider, and more often wider."], "caution": "Some of these results are doubtful; see the notes after them.", "structure": {"cell": {"a": 11.665, "b": 3.601, "c": 6.372, "beta": 107.87}, "sites": [["Al", "4i", 0.2053, 0, 0.3179], ["V", "4i", 0.1012, 0, 0.7386], ["O", "4i", 0.0515, 0, 0.3465], ["O", "4i", 0.1405, 0, 0.0088], ["O", "4i", 0.2616, 0, 0.6476], ["O", "4i", 0.3667, 0, 0.3027]], "relaxed_in": "r²SCAN", "starting_structure": "a calculated one from the Alexandria database"}, "values": {"host_band_gap_eV": 3.87, "stable_charges": null, "transition_levels": [{"charges": "+2/+1", "above_valence_band_eV": null, "below_conduction_band_eV": null}, {"charges": "+1/-1", "above_valence_band_eV": null, "below_conduction_band_eV": null}, {"charges": "-1/-2", "above_valence_band_eV": 2.31, "below_conduction_band_eV": 1.56}], "formation_energy_with_fermi_level_at_valence_band_top_eV": {"+2": null, "+1": 2.01, "0": null, "-1": 5.05, "-2": 7.36}, "formation_energy_with_fermi_level_in_mid_gap_eV": 3.12, "growth_for_these_energies": {"favours_the_defect": "most", "chemical_potentials_from_elements_at_0_K_eV": {"Al": -6.62, "V": -6.06}, "in_equilibrium_with": ["O₂ gas at 1000 K and 1 bar", "solid Al₂O₃ from the Materials Project"]}, "opposite_growth": {"chemical_potentials_from_elements_at_0_K_eV": {"Al": -5.54, "V": -4.25}, "in_equilibrium_with": ["solid Al₂O₃ from the Materials Project", "solid V₆O₁₃ from the Materials Project"], "adds_to_formation_energy_eV": 0.72}, "unpaired_electrons": {"+2": null, "+1": 1, "-1": 1, "-2": 0}}, "ground_state": {"method": "r²SCAN", "program": "our DFT code", "energy_above_hull_meV_per_atom": 11, "magnetic_order": "none"}, "notes_on_the_results": {"notes": ["Aligned by the mean electrostatic potential, HSE06's valence-band top lies 0.72 eV below r²SCAN's, and its conduction-band bottom 0.48 eV above r²SCAN's, whose gap is 2.68 eV with the supercell's settings. Unless it is said below, a deep level stays put while those edges move, so its depth changes by that edge's shift.", "The formation energies and levels are from single points in our DFT code with r²SCAN, at the same k-point, on the structures that VASP relaxed: the perfect cell's and the defect's at charges of +2, +1, 0, −1 and −2. The elements' energies are our DFT code's too, as the chemical potentials are. The structures, the spins, the orbitals that decide which states count and the relaxation that follows a capture are VASP's. So are r²SCAN's own gap and band edges above, and the energy by which the perfect crystal traps a carrier, which therefore compares only roughly with the energies here.", "At a charge of −2, it has 4 O at 1.69 to 1.91 Å, where V had 4 O at 1.64 to 1.87 Å. At a charge of −1, with one unpaired electron and 76% of the atoms' spin on one O, it has 6 O at 1.77 to 2.09 Å, where V had 5 O at 1.64 to 2.12 Å. At a charge of +1, with one unpaired electron and 90% of the atoms' spin on two O, it has 6 O at 1.82 to 1.94 Å, where V had 4 O at 1.64 to 1.87 Å, and lies 0.5 Å off the site, and one O atom has moved 1.2 Å off its site, and two O have formed a bond of 1.36 Å. At a charge of +2, it has 6 O at 1.80 to 1.97 Å, where V had 4 O at 1.64 to 1.87 Å, and lies 0.6 Å off the site, and one O atom has moved 1.2 Å off its site, and two O have formed a bond of 1.35 Å.", "Where a closed shell's last filled and first empty orbitals lay close in energy and were at least partly localised, our DFT code relaxed it in r²SCAN both without spin and as a triplet. For the charge of +2, where they lay 0.06 eV apart, the triplet was then relaxed in VASP too, and there it lies 0.34 eV higher than the closed shell once the spread carriers have moved with the band edges (0.38 eV lower before). So the spin at +2 is unsure in r²SCAN. No state with opposed spins and no net moment was sought.", "For the charge of +2 the higher spin is passed over only for how its spread carriers are counted. With the true, wider gap the defect might hold them otherwise than in r²SCAN, and that spin might then be the lower. So the energy at a charge of +2 turns on that, and isn't settled. That leaves the list of stable charges and the level (+2/+1) unsettled.", "This method gives each carrier all of its band edge's move from r²SCAN to HSE06, or none of it, though a carrier may really take a part. Carriers that several atoms near the defect share are given none, which may leave the calculated state too low at a charge of +2. So the energy at a charge of +2 turns on that, and isn't settled. That leaves the same results unsettled.", "These numbers aren't settled, and are only for information. With the Fermi level at the valence-band top, the formation energy came out at 1.88 eV at a charge of +2. Counted from the valence-band top, the runs put the level (+2/+1) at 0.13 eV.", "O₂ is taken as no richer than at 1000 K and 1 bar, and all else is at 0 K. With the Fermi level near enough to the conduction-band bottom its energy is below zero, so it would form until it had pushed the Fermi level back.", "By this method, the last hole at a charge of +2 is bound hardly more deeply, if at all, than one that traps itself in the perfect crystal, which gains 0.50 eV with its self-interaction avoided. So it may belong or pass to the host, and that charge may not be stable. Each charge's spin was chosen at a k-point that splits degenerate levels, and in PBEsol unless another came close there or a triplet was run as above, so a higher one may be the true one. This Al has no valence electron left to give once the defect's charge is −2, so at +2 the further holes are on the host's atoms. Only the nearest neighbours are listed, so longer bonds may be left out. In such a compound of V, HSE06's gap may be too wide as well as too narrow, and the levels' depths err with it. The edges' error also passes into the formation energies of charged states, and of those with a shallow or localised carrier.", "With two or more holes, this defect may have a lower structure than the search found, since two O atoms can then bond, and not every pair was tried. So the values that this is likeliest to change aren't given, and the others are for the structures that were found.", "The remaining notes are on the crystal's structure and ground state.", "The crystal lies 11 meV per atom above another structure of this formula, one from the Materials Project in space group P-1."]}, "run_times": {"this_property": ["Our DFT code, r²SCAN single point (12 atoms, 80 k-points): 7 s on 4 vCPUs (Intel Xeon).", "Our DFT code, HSE06 single point with band energies (12 atoms, 80 k-points, bands at 8 k-points): 76 s on 16 vCPUs (Intel Xeon).", "Our DFT code, r²SCAN single point with band energies (12 atoms, 196 k-points, bands at 4 k-points): 13 s on 4 vCPUs (Intel Xeon).", "Our DFT code, r²SCAN DFPT Γ-point phonons, permittivity and Born charges with their ground state (12 atoms, 120 k-points, further k-points of its own for the field's response): 20 s on 16 vCPUs (AMD EPYC).", "pydefect, finite-size charge corrections, 21 runs: 2 to 4 s each on 4 vCPUs, summing to 59 s.", "Our DFT code, r²SCAN relaxation of a supercell's atoms, to compare its spins, 2 runs (96 atoms, 1 k-point, 4 steps): 2.2 min and 4.0 min (spin-polarised) on 4 vCPUs (Intel Xeon).", "Our DFT code, r²SCAN single point, 6 runs (96 atoms, 1 k-point): from 27 s (charged cell) to 1.8 min (spin-polarised) on 4 vCPUs (Intel Xeon), summing to 6.5 min.", "Its runs, timed or not, include those on the perfect crystal, and any on an element, but not those behind its hull of competing phases."]}}